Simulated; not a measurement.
{"series": "surface segregation, as its sublattice changes (dopant: Si; crystal: InP; face: (001)-2×2; cover: H)", "what_changes": "its sublattice", "about": "These values are gathered from the members' own records, and the series may have further members that aren't given here. A pair of members is compared in the methods that have both. The methods disagree on it if two put it in opposite orders, each by more than any stated margin, and it's otherwise too close to tell if one is within that margin. Signs are counted likewise. A percentage is null where the mean size is within the margin. Agreement between methods doesn't show that they're right.", "quantities": [{"quantity": "the segregation energy from a deep layer to the lowest site in the outermost layer of the atoms that it replaces, with any cover left in place, in eV", "methods_and_checks": ["Plane-wave PAW DFT on slabs in the DFT code, with no zero-point terms. The structures were relaxed with r²SCAN+rVV10, and any other method is a single point on those. This sort of step missed our check against measurements. Against 6 measured segregation enthalpies on Si(001) and Ge(001), r²SCAN+rVV10 was off by 0.29 eV on average (53% of their mean size), and too low in 4. On the same structures the error was 0.30 eV (53%) in HSE06-D3(BJ), 0.26 eV (47%) in rev-vdW-DF2, 0.28 eV (51%) in RPBE. Of 9 differences over 0.3 eV between those cases, r²SCAN+rVV10 had the right sign in 8, and was off by 0.39 eV (72%) on average. The references are all one laboratory's, from growth that may not have reached equilibrium, and no compound was checked. RPBE has no dispersion term, so can put a state that dispersion binds, as it does a large adsorbed molecule, far too high. The methods' agreement is therefore also counted without it. "], "members": [{"member": "anion sites", "note": "The program warned of one of its states in HSE06-D3(BJ).", "r²SCAN+rVV10": -1.01, "HSE06-D3(BJ)": -1.06, "rev-vdW-DF2": -0.89, "RPBE": -0.96}, {"member": "cation sites", "r²SCAN+rVV10": -0.34, "HSE06-D3(BJ)": -0.39, "rev-vdW-DF2": -0.24, "RPBE": -0.27}], "agreement": {"margin": 0.03, "all methods but RPBE": {"on_each_member's_sign": {"agree": 2, "disagree": 0}, "on_each_pair's_order": {"agree": 1, "disagree": 0}}, "all methods": {"on_each_member's_sign": {"agree": 2, "disagree": 0}, "on_each_pair's_order": {"agree": 1, "disagree": 0}}, "HSE06-D3(BJ) against r²SCAN+rVV10": {"on_each_member's_sign": {"agree": 2, "disagree": 0}, "on_each_pair's_order": {"agree": 1, "disagree": 0}, "mean_difference": -0.05, "mean_absolute_difference_as_percent_of_the_mean_size": 7.4, "mean_absolute_difference_in_changes_between_members_as_percent_of_their_mean_size": 0.0}, "rev-vdW-DF2 against r²SCAN+rVV10": {"on_each_member's_sign": {"agree": 2, "disagree": 0}, "on_each_pair's_order": {"agree": 1, "disagree": 0}, "mean_difference": 0.11, "mean_absolute_difference_as_percent_of_the_mean_size": 16.3, "mean_absolute_difference_in_changes_between_members_as_percent_of_their_mean_size": 3.0}, "RPBE against r²SCAN+rVV10": {"on_each_member's_sign": {"agree": 2, "disagree": 0}, "on_each_pair's_order": {"agree": 1, "disagree": 0}, "mean_difference": 0.06, "mean_absolute_difference_as_percent_of_the_mean_size": 8.9, "mean_absolute_difference_in_changes_between_members_as_percent_of_their_mean_size": 3.0}}}, {"quantity": "the segregation energy from a deep layer to the lowest site in the second outermost layer of the atoms that it replaces, with any cover left in place, in eV", "methods_and_checks": ["Plane-wave PAW DFT on slabs in the DFT code, with no zero-point terms. The structures were relaxed with r²SCAN+rVV10, and any other method is a single point on those. This sort of step missed our check against measurements. Against 6 measured segregation enthalpies on Si(001) and Ge(001), r²SCAN+rVV10 was off by 0.29 eV on average (53% of their mean size), and too low in 4. On the same structures the error was 0.30 eV (53%) in HSE06-D3(BJ), 0.26 eV (47%) in rev-vdW-DF2, 0.28 eV (51%) in RPBE. Of 9 differences over 0.3 eV between those cases, r²SCAN+rVV10 had the right sign in 8, and was off by 0.39 eV (72%) on average. The references are all one laboratory's, from growth that may not have reached equilibrium, and no compound was checked. RPBE has no dispersion term, so can put a state that dispersion binds, as it does a large adsorbed molecule, far too high. The methods' agreement is therefore also counted without it. "], "members": [{"member": "anion sites", "note": "The program warned of one of its states in HSE06-D3(BJ).", "r²SCAN+rVV10": -0.64, "HSE06-D3(BJ)": -0.68, "rev-vdW-DF2": -0.58, "RPBE": -0.6}, {"member": "cation sites", "r²SCAN+rVV10": -0.55, "HSE06-D3(BJ)": -0.57, "rev-vdW-DF2": -0.5, "RPBE": -0.52}], "agreement": {"margin": 0.03, "all methods but RPBE": {"on_each_member's_sign": {"agree": 2, "disagree": 0}, "on_each_pair's_order": {"agree": 1, "disagree": 0}}, "all methods": {"on_each_member's_sign": {"agree": 2, "disagree": 0}, "on_each_pair's_order": {"agree": 1, "disagree": 0}}, "HSE06-D3(BJ) against r²SCAN+rVV10": {"on_each_member's_sign": {"agree": 2, "disagree": 0}, "on_each_pair's_order": {"agree": 1, "disagree": 0}, "mean_difference": -0.03, "mean_absolute_difference_as_percent_of_the_mean_size": 5.0, "mean_absolute_difference_in_changes_between_members_as_percent_of_their_mean_size": 22.2}, "rev-vdW-DF2 against r²SCAN+rVV10": {"on_each_member's_sign": {"agree": 2, "disagree": 0}, "on_each_pair's_order": {"agree": 1, "disagree": 0}, "mean_difference": 0.055, "mean_absolute_difference_as_percent_of_the_mean_size": 9.2, "mean_absolute_difference_in_changes_between_members_as_percent_of_their_mean_size": 11.1}, "RPBE against r²SCAN+rVV10": {"on_each_member's_sign": {"agree": 2, "disagree": 0}, "on_each_pair's_order": {"agree": 1, "disagree": 0}, "mean_difference": 0.035, "mean_absolute_difference_as_percent_of_the_mean_size": 5.9, "mean_absolute_difference_in_changes_between_members_as_percent_of_their_mean_size": 11.1}}}]}